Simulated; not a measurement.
{"formula": "Zn2SnO4", "space_group": "P4_122", "property": "a dopant's or impurity's charge states, levels and formation energy", "of": {"defect": "Ce on Sn's site"}, "series": ["Guests on Sn's site in Zn2SnO4 (P4_122)", "Ce on Sn's site in different crystals"], "results": {"r²SCAN": {"method": {"name": "r²SCAN supercell at one k-point, searched from several starting structures in PBEsol, corrected for its size, and set against HSE06's band edges, with the energies of the states that are stable or nearly so from a larger supercell of 280 atoms", "program": "VASP 6.6.1 for the supercells and the alignment of the band edges, and our DFT code for the host's permittivities, gap in HSE06 and competing phases, with our own scripts for the search, the relaxations and the size correction", "known_error": "Levels of a 4f shell weren't checked against measurement. In r²SCAN, Eu's lay 1.1 and 2.9 eV nearer the valence band, in two crystals, than an empirical model of spectra puts them. Formation energies were checked only for 8 interstitial 3d metals in Si, and were 0.43 eV (16%) from measured ones on average, and mostly too low.", "formation_energies": "They are VASP's, all raised by 0.07 eV, which is our DFT code's difference from it on single points at a charge of 0, each with its own elements. That is because VASP's PAW files here are lighter."}, "values": {"host_band_gap_in_HSE06_eV": 3.27, "stable_charges": [0], "transition_levels": [], "formation_energy_with_fermi_level_at_valence_band_top_eV": {"0": 1.71}, "formation_energy_with_fermi_level_in_mid_gap_eV": 1.71, "growth_for_these_energies": {"favours_the_defect": "most", "chemical_potentials_from_elements_at_0_K_eV": {"Ce": -5.6, "Sn": -0.04}, "in_equilibrium_with": ["the phases into which the crystal would decompose, in its place", "solid SnO₂ from the Materials Project", "solid CeO₂ from the Materials Project"]}}, "bader_charges": {"method": "Bader's partition of r²SCAN's density in our DFT code, on VASP's structures and spins, in units of e. They are usually much smaller than formal charges.", "by_the_cell's_charge": {"0": {"guest": 2.33, "atom_that_it_replaces": 2.53, "nearest_neighbours": [{"element": "O", "count": 6, "mean_charge": -1.27, "in_the_perfect_crystal": -1.31}]}}}, "second_code": {"method": "Our DFT code repeated the stable states in r²SCAN as single points on VASP's structures and spins, with its own PAW files and its own energies of the elements. It then searched each for a lower electronic state, with the spin free and the atoms held. The structures, the band edges, any change in a larger supercell and any hydrogen-like estimate are taken from the first calculation, so those aren't checked. For a localised carrier only the closed shell at its structure was repeated, since its energy is taken from that.", "formation_energy_from_the_elements_in_mid_gap": {"VASP_eV": -3.92, "dft_eV": -3.85, "difference_as_percent": 1.7}, "search_by_charge": {"0": "It found no state more than 0.05 eV lower."}}}, "HSE06": {"method": {"name": "HSE06 supercell at one k-point, with the atoms relaxed from where r²SCAN left them after a search in PBEsol, and also from where the other hybrid did, and corrected for its size, with r²SCAN's changes of energy in a larger supercell of 280 atoms", "program": "Our DFT code, after the semilocal runs in VASP 6.6.1, with our own scripts for the search, the relaxations and the size correction", "known_error": "Levels of a 4f shell weren't checked against measurement. In r²SCAN, Eu's lay 1.1 and 2.9 eV nearer the valence band, in two crystals, than an empirical model of spectra puts them."}, "values": {"stable_charges": null, "transition_levels": null}}, "DD-RSH-CAM": {"method": {"name": "DD-RSH-CAM supercell at one k-point, with the atoms relaxed from where r²SCAN left them after a search in PBEsol, and corrected for its size, with r²SCAN's changes of energy in a larger supercell of 280 atoms", "program": "Our DFT code, after the semilocal runs in VASP 6.6.1, with our own scripts for the search, the relaxations and the size correction", "known_error": "Levels of a 4f shell weren't checked against measurement. In r²SCAN, Eu's lay 1.1 and 2.9 eV nearer the valence band, in two crystals, than an empirical model of spectra puts them."}, "values": {"host_band_gap_eV": 4.78, "stable_charges": null, "transition_levels": [{"charges": "+2/0", "above_valence_band_eV": null, "below_conduction_band_eV": null}]}}}, "agreement": "This defect has settled charges or levels only in r²SCAN, so no other functional confirms them.", "formation_energy_from_the_elements_in_mid_gap": {"about": "The guest comes from its element at 0 K, and any atom that it replaces returns to its own, so no compound limits their chemical potentials. The Fermi level is in the middle of HSE06's gap, and each method has its own lowest charge there. The elements have r²SCAN's structures and magnetic orders in each method, but for weak moments and moves worth under 0.05 eV, and any change that r²SCAN found in a larger supercell is added in each. Unless it's noted otherwise, the r²SCAN and rev-vdW-DF2 values are VASP's, shifted by our DFT code's difference from it on single points in r²SCAN. The HSE06 value comes from the same code and supercells as its levels, with no dispersion forces. The rev-vdW-DF2 value comes from single points in VASP on r²SCAN's structures and spins, at each charge within 0.5 eV of the lowest in r²SCAN. HSE06's and rev-vdW-DF2's formation energies haven't been checked against measurements.", "r²SCAN": {"program": "VASP, shifted towards our DFT code", "charge": 0, "energy_eV": -3.85}, "HSE06": {"no_value": "It isn't settled in this method."}, "rev-vdW-DF2": {"program": "VASP, shifted towards our DFT code", "charge": 0, "energy_eV": -3.63}, "agreement": {"on_the_sign": "they agree", "spread_eV": 0.22, "spread_as_percent_of_the_mean_size": 6}}, "explaining_quantities": {"about": "These are for the first supercell, and the charges that came out stable, except those whose energy is only an estimate. Each functional relaxes from the last one's structure, and stops once it's predicted to gain under 8 meV more (16 in r²SCAN, after its first step), so distances may be a few hundredths of an Å off its own minimum, or still the last one's. One k-point can split bonds that should be equal, by as much as 6% for a soft centre in a narrow gap, and so a splitting of that size doesn't show a real distortion. A guest's move off its site may be false too. Orbitals are Kohn–Sham ones at the supercell's one k-point, which misses the band edges, and count from that functional's own valence-band top with no correction for the cell's charge, so they aren't transition levels. The nearest atoms needn't all be bonded.", "host_band_edges_on_r²SCAN's_structure_with_the_mean_potentials_aligned": {"r²SCAN": {"valence_band_top_eV": 0.0, "conduction_band_bottom_eV": 2.01}, "HSE06": {"valence_band_top_eV": -0.96, "conduction_band_bottom_eV": 2.31}}, "host_static_permittivity_in_r²SCAN_principal_values": [10.9, 10.9, 10.9], "r²SCAN": {"moments_and_shares": "within VASP's atomic spheres", "nearest_atoms_of_the_replaced_atom_Å": {"O": [2.04, 2.04, 2.08, 2.08, 2.11, 2.11]}, "by_charge": {"+1": {"is_settled": false, "nearest_atoms_Å": {"O": [2.13, 2.15, 2.24, 2.24, 2.3, 2.4]}, "guest_off_its_site_Å": 0.22, "largest_move_of_a_host_atom_Å": 0.27, "percent_of_the_trapped_carrier_on_the_guest": 0}, "0": {"nearest_atoms_Å": {"O": [2.15, 2.15, 2.25, 2.25, 2.31, 2.31]}, "guest_off_its_site_Å": 0.13, "largest_move_of_a_host_atom_Å": 0.21, "the_cell's_moment_μB": 0, "highest_filled_orbital": {"eV": -0.02, "percent_on_the_guest": 1}, "lowest_empty_orbital": {"eV": 2.23, "percent_on_the_guest": 100}}}}, "HSE06": {"moments_and_shares": "Hirshfeld's and Voronoi's, in our DFT code", "nearest_atoms_of_the_replaced_atom_Å": {"O": [2.03, 2.03, 2.07, 2.07, 2.1, 2.1]}, "by_charge": {"+2": {"is_settled": false, "nearest_atoms_Å": {"O": [2.16, 2.16, 2.19, 2.2, 2.23, 2.24]}, "guest_off_its_site_Å": 0.26, "largest_move_of_a_host_atom_Å": 0.91, "the_cell's_moment_μB": 0, "highest_filled_orbital": {"eV": -0.01, "percent_on_the_guest": 0}, "lowest_empty_orbital": {"eV": 3.77, "percent_on_the_guest": 51}}, "0": {"is_settled": false, "nearest_atoms_Å": {"O": [2.13, 2.14, 2.23, 2.23, 2.3, 2.3]}, "guest_off_its_site_Å": 0.13, "largest_move_of_a_host_atom_Å": 0.2, "the_cell's_moment_μB": 0, "highest_filled_orbital": {"eV": 0.02, "percent_on_the_guest": 1}, "lowest_empty_orbital": {"eV": 4.08, "percent_on_the_guest": 2}}}}, "DD-RSH-CAM": {"moments_and_shares": "Hirshfeld's and Voronoi's, in our DFT code", "nearest_atoms_of_the_replaced_atom_Å": {"O": [2.01, 2.02, 2.06, 2.06, 2.09, 2.09]}, "by_charge": {"+2": {"is_settled": false, "nearest_atoms_Å": {"O": [2.13, 2.14, 2.18, 2.19, 2.22, 2.22]}, "guest_off_its_site_Å": 0.25, "largest_move_of_a_host_atom_Å": 0.91, "the_cell's_moment_μB": 0, "highest_filled_orbital": {"eV": -0.03, "percent_on_the_guest": 0}, "lowest_empty_orbital": {"eV": 5.4, "percent_on_the_guest": 3}}, "0": {"is_settled": false, "nearest_atoms_Å": {"O": [2.12, 2.13, 2.21, 2.22, 2.3, 2.3]}, "guest_off_its_site_Å": 0.13, "largest_move_of_a_host_atom_Å": 0.2, "the_cell's_moment_μB": 0, "highest_filled_orbital": {"eV": 0.04, "percent_on_the_guest": 2}, "lowest_empty_orbital": {"eV": 5.58, "percent_on_the_guest": 0}}}}}, "structure": {"host": {"relaxed_in": "r²SCAN", "relaxed_by": "our DFT code", "cell": {"a": 6.133, "c": 8.615}, "sites": [["Zn", "4a", 0, 0.225, 0], ["Zn", "4c", 0.2538, 0.2538, 0.375], ["Sn", "4b", 0.5, 0.2339, 0], ["O", "8d", 0.0103, 0.2554, 0.7561], ["O", "8d", 0.2574, 0.4776, 0.9901]], "starting_structure": "a calculated one from the Alexandria database"}, "defect_in_r²SCAN": {"supercell_vectors_Å": [[6.133, 6.133, -8.615], [6.133, -6.133, -8.615], [-6.133, 6.133, -8.615]], "the_16_nearest_atoms_from_the_guest_by_charge_Å": {"+1, not settled": [["O", 1.66, -1.33, 0.09], ["O", -1.71, -1.29, -0.08], ["O", 0.15, 0.35, 2.2], ["O", -0.25, 0.35, -2.2], ["O", 1.51, 1.73, 0.11], ["O", -1.72, 1.68, -0.09], ["Zn", 3.07, 0.17, 0.03], ["Zn", 1.73, -1.22, 2.23], ["Zn", -1.79, -1.23, -2.2], ["Zn", -3.13, 0.24, -0.01], ["Sn", 1.61, 1.86, 2.17], ["Sn", -1.69, 1.85, -2.17], ["Zn", 1.53, -2.89, -1.1], ["Zn", -1.6, -2.87, 1.11], ["O", -0.17, -2.79, -2.21], ["O", 0.09, -2.79, 2.23]], "0": [["O", 1.65, -1.38, 0.09], ["O", -1.66, -1.38, -0.09], ["O", 0.19, 0.28, 2.22], ["O", -0.19, 0.28, -2.22], ["O", 1.59, 1.68, 0.11], ["O", -1.59, 1.68, -0.12], ["Zn", 3.09, 0.09, 0.02], ["Zn", -3.1, 0.09, -0.03], ["Zn", 1.74, -1.29, 2.21], ["Zn", -1.74, -1.3, -2.21], ["Sn", 1.66, 1.78, 2.18], ["Sn", -1.66, 1.78, -2.18], ["Zn", -1.55, -2.94, 1.1], ["Zn", 1.55, -2.94, -1.1], ["Zn", -1.51, 0.26, 3.27], ["Zn", 1.51, 0.26, -3.28]]}}}, "notes": {"on all the methods": ["Charges from +2 to −2 were calculated, in a supercell of 112 atoms whose images lie 12.2 Å apart. There, at one mean-value k-point, away from Γ, VASP relaxed 45 defect structures with PBEsol, and then, with r²SCAN, the best at each charge that the defect held. A relaxation stops, often at its first step in the second functional, once it is predicted to gain under 4 meV more in the first or 8 meV in the second (16 after its first step), and that gain is counted. One that runs out of steps may have up to 50 meV left. The size correction (after Kumagai and Oba) uses a static permittivity of 10.9. Of the structures in PBEsol, 16 began from random distortions, at charges of +2 and 0, and twelve of these came to no usable end. Where PBEsol left other forms near the best there, the lowest few were relaxed in r²SCAN too. That stage found no clearly lower state that is counted.", "An electron that might trap itself beside it wasn't sought.", "Every value leaves out spin–orbit coupling, which in r²SCAN hardly changes the host's gap.", "The host was relaxed with its symmetry kept. On a coarser k-mesh that both codes took, VASP's gap with the supercell's PAW files differs from our DFT code's in HSE06 by −0.052 eV (−1.6%), and in DD-RSH-CAM by −0.070 eV (−1.5%). The conduction-band bottom is set by our DFT code's gap, so depths below it from VASP's cells would change by as much against VASP's own.", "DD-RSH-CAM's share of exact exchange comes from the electronic permittivity in r²SCAN, and wasn't made self-consistent. Fitted to the screening in the random-phase approximation on r²SCAN's bands, its inverse range is 1.46 Å⁻¹.", "The search can still miss a lower structure. In 91 settled defects of a random sample, twelve further random starting structures at each charge that they held lowered the least energy at some Fermi level by over 0.1 eV in 11, in r²SCAN's first supercell. The median of those falls was 0.4 eV (17% of the gap), and the largest 1.9 eV. Counting unstable charges too, 27 of 424 states fell by over 0.1 eV. This record's values include no such further random structures.", "To scale any error here, 0.1 eV is 3.1% of this crystal's gap in HSE06. The tests and other runs of ours that the methods' notes cite mostly used earlier builds of the programs."], "on r²SCAN": ["Aligned by the mean electrostatic potential, HSE06's valence-band top lies 0.96 eV below r²SCAN's, and its conduction-band bottom 0.30 eV above r²SCAN's, whose gap is 2.01 eV with the supercell's settings. Unless it is said below, a deep level stays put while those edges move, so its depth changes by that edge's shift.", "With r²SCAN, VASP also relaxed the states that are stable or nearly so in a larger supercell, of 280 atoms whose images lie 16.2 Å apart, and corrected them likewise. That changed their energies by 0.00 eV at +1 with the hole trapped and −0.02 eV at 0. The results include those changes, while the structures and the relaxation that follows a capture are the first cell's. Any other charge takes the change of the nearest one that was repeated without a trapped carrier. Counting from the valence-band top, the first cell alone gave (+1/0) at 0.43 eV. Not all of that is settled.", "At a charge of 0, it has 6 O at 2.15 to 2.31 Å, where Sn had 6 O at 2.03 to 2.11 Å. At a charge of +1 the defect has the localised hole. 30% of its orbital is on one Zn, with 51% in all on four O nearby. The Zn's 6 bonds to O, of 2.04 to 2.19 Å, change by between −0.17 and +0.03 Å.", "At a charge of +2 it or the atoms near it can rearrange, but the best such structure that was found misses being stable by 0.30 eV where it comes nearest: it has 6 O at 2.19 to 2.26 Å, where Sn had 6 O at 2.03 to 2.11 Å, and lies 0.3 Å off the site, and 2 O atoms have moved 0.9 Å off their sites, and two O have formed a bond of 1.48 Å.", "These energies put the crystal 7 meV per atom above its competing phases of other formulas, which is within the functional's error, so it is taken as level with them, which narrows the chemical potentials' range or fixes them.", "The following capture's numbers are only for information, and aren't settled, since the energy of one of its two charges isn't. At a charge of +1 the defect can capture an electron from the conduction-band bottom, which frees 2.86 eV. The atoms then move, by 2.0 amu^½ Å in mass-weighted distance, and give 0.64 eV to phonons, so the emission peaks at 2.23 eV. Of that relaxation, 0.26 eV is the correction for the cell's size, mostly for the ions' polarisation beyond it. The motion and its forces are only those within the cell. By the forces that set off that motion, the phonons' mean energy is 60 meV, and so the Huang–Rhys factor is 11. That makes the band 0.46 eV wide at half its height in the cold, and 0.51 eV at 300 K. The two states' parabolas cross 1.9 eV up, which is the classical barrier to capture without light. Any error in HSE06's gap passes into these energies.", "Where Ce has a partly filled d or f shell, its levels are less sure, since r²SCAN misplaces such a shell. Spin–orbit coupling is left out, though it is strong in the f shell of Ce.", "A hole traps itself beside it by 0.41 eV, and in the perfect crystal by 0.42 eV, so the defect hardly binds it, and the energy and levels at a charge of +1 aren't counted.", "These numbers aren't settled, and are only for information. With the Fermi level at the valence-band top, the formation energy came out at 1.60 eV at a charge of +2 and 1.30 eV at +1. A localised carrier's energy is from an orbital of the distorted cell without it, and moves with its band edge from r²SCAN to HSE06. Counted from the valence-band top, the runs put the level (+1/0) at 0.41 eV.", "O₂ is taken as no richer than at 1000 K and 1 bar, and all else is at 0 K.", "In GaN, two holes that spread as far over their neighbours as this one still came out about 0.2 eV too deep, or 6% of its gap, in the larger supercell. HSE06 often makes so wide a gap too narrow, by a few tenths of an eV or, in the widest, by over 2 eV, so levels may lie further from one edge or both than is given, and one just inside the true gap may be missed. The edges' error also passes into the formation energies of charged states, and of those with a shallow or localised carrier.", "The chemical potentials rest on energies at 0 K in r²SCAN, by our DFT code, of the elements, the host and any competing phases, each relaxed within its symmetry and searched for lower magnetic states in small cells. Those phases were picked from lists of known and predicted crystals by earlier calculations and learned potentials' estimates, so one may have been missed. Unmeasured cells that seem to be only the host with a little of the guest weren't counted.", "The formation energy depends only on the difference between the two chemical potentials, and other pairs may give the same.", "Only the nearest neighbours are listed, so longer bonds may be left out."], "on HSE06": ["Our DFT code then relaxed the perfect cell and five of the defect's structures in HSE06, on the same lattice. The perfect cell's atoms moved by up to 0.02 Å, which gained 0.13 eV, and the defect's structures were given the same moves beforehand. The valence-band top and the gap of 3.31 eV are HSE06's by our DFT code for the crystal's own cell, whose atoms were relaxed likewise, but on a k-mesh and with its symmetry kept. That widened the gap by 0.04 eV.", "At each structure's end our DFT code searched for a lower electronic state, with the net spin free. The atoms were held in that search, so it can miss a state that is lower only once they have moved. For the states that count it found none more than 0.03 eV lower.", "At a charge of +1 the defect was also relaxed from the structure and spin that it has in DD-RSH-CAM, which gave no clearly lower state that it holds tightly.", "With r²SCAN, VASP also relaxed the states that are stable or nearly so in a larger supercell, of 280 atoms whose images lie 16.2 Å apart, and corrected them likewise. That changed their energies by 0.00 eV at +1 and −0.02 eV at 0. HSE06 wasn't run in that cell, and its energies at those charges are given the same changes. Any other charge takes the change of the nearest one that was repeated without a trapped carrier. Where its own hole is spread and not trapped, that state takes the change of the one without it.", "Its levels in HSE06 aren't settled, since the study in r²SCAN, with self-interaction taken out, traps a hole on it, and the hybrid binds it less than that study does, and by under 0.6 eV if at all, starting from a structure from that study.", "Counting from the valence-band top, the study from r²SCAN's energies, in HSE06's gap of 3.27 eV on r²SCAN's structure, has (+1/0) at 0.41 eV. That study's energy at a charge of +1 isn't plain r²SCAN's, whose self-interaction tends to spread a carrier. The trapped hole's energy is taken from its orbital, as calculated in the same structure without that carrier. Not all of that study's levels are settled.", "These further numbers aren't settled. By HSE06's own states, at +2, +1 and 0, the metastable (+1/0) lies 0.06 eV above the valence-band top, and (+2/0) lies 0.18 eV above the valence-band top. The energy of so spread a hole depends on the cell. At its one k-point, the perfect crystal's highest filled level lies 0.04 eV below the valence-band top, and the hole gains up to 0.10 eV by exchange with itself."], "on DD-RSH-CAM": ["Our DFT code then relaxed the perfect cell and four of the defect's structures in DD-RSH-CAM, on the same lattice. The perfect cell's atoms moved by up to 0.04 Å, which gained 0.55 eV, and the defect's structures were given the same moves beforehand. The valence-band top and the gap of 4.78 eV are DD-RSH-CAM's by our DFT code for the crystal's own cell, whose atoms were relaxed likewise, but on a k-mesh and with its symmetry kept. That widened the gap by 0.08 eV. DD-RSH-CAM's share of exact exchange falls from 100% at short range to 24% at long range, which is the inverse of the crystal's electronic permittivity, and is half way between at 0.3 Å.", "The study in r²SCAN has these doubts. A hole traps itself beside it by 0.41 eV, and in the perfect crystal by 0.42 eV, so the defect hardly binds it, and the energy and levels at a charge of +1 aren't counted. The hybrid started only from its structures, so a level beside a charge of +1 isn't settled here either.", "At each structure's end our DFT code searched for a lower electronic state, with the net spin free. The atoms were held in that search, so it can miss a state that is lower only once they have moved. For the states that count it found none more than 0.03 eV lower.", "With r²SCAN, VASP also relaxed the states that are stable or nearly so in a larger supercell, of 280 atoms whose images lie 16.2 Å apart, and corrected them likewise. That changed their energies by 0.00 eV at +1 and −0.02 eV at 0. DD-RSH-CAM wasn't run in that cell, and its energies at those charges are given the same changes. Any other charge takes the change of the nearest one that was repeated without a trapped carrier. Where its own hole is spread and not trapped, that state takes the change of the one without it.", "As the Fermi level rises through the gap, the defect's charge seems to go from +2 to 0. (+2/0) isn't settled, and came out 1.22 eV above the valence-band top and 3.56 eV below the conduction-band bottom. It takes more than one electron at once, but there the charge +1 lies 0.02 eV higher, so near that a negative U isn't shown. No negative state was found to be stable in the gap.", "Counting from the valence-band top, the study from r²SCAN's energies, in HSE06's gap of 3.3 eV, has (+1/0) at 0.41 eV. That puts (+1/0) 2.86 eV below HSE06's conduction-band bottom. That study's energy at a charge of +1 isn't plain r²SCAN's, whose self-interaction tends to spread a carrier. The trapped hole's energy is taken from its orbital, as calculated in the same structure without that carrier. Not all of that study's levels are settled.", "At a charge of 0, it has 6 O at 2.12 to 2.30 Å, where Sn had 6 O at 2.01 to 2.09 Å. At a charge of +2, it has 6 O at 2.13 to 2.22 Å, where Sn had 6 O at 2.01 to 2.09 Å, and lies 0.3 Å off the site, and 2 O atoms have moved 0.9 Å off their sites, and two O have formed a bond of 1.44 Å.", "The defect's own relaxation in DD-RSH-CAM gained 0.09 eV at +2, 0.58 eV at +1 and 0.02 eV at 0. With self-interaction taken out, the study in r²SCAN traps a hole 0.41 eV from the valence-band top, at a charge of +1. Methods can differ by half an eV or more on such a carrier, even on one structure.", "The following capture's numbers are only for information, and aren't settled, since one of its two states isn't counted as stable. At a charge of +2 the defect can capture an electron from the conduction-band bottom, which frees 3.53 eV. The atoms then move, by 10.1 amu^½ Å in mass-weighted distance, and give 3.67 eV to phonons, which is more than that, so it gives off no light. Of that relaxation, 0.34 eV is the correction for the cell's size, mostly for the ions' polarisation beyond it. The motion and its forces are only those within the cell. Any error in DD-RSH-CAM's gap passes into these energies. So this capture's relaxation may include a step from one well to another, which one pair of parabolas doesn't describe, and no phonon energy, Huang–Rhys factor, barrier or width is given. This capture is at the level (+2/+1), 1.25 eV above the valence-band top and 3.53 eV below the conduction-band bottom. That isn't among the levels above, since the state at a charge of +1 misses being stable by 0.02 eV where it comes nearest. In that state, with one unpaired electron and 86% of the atoms' spin on one O, it has 6 O at 2.11 to 2.33 Å, where Sn had 6 O at 2.01 to 2.09 Å.", "Where Ce has a partly filled d or f shell, its levels are less sure, since its starting structures and spins come from semilocal functionals, and a hybrid too can misplace such a shell. Spin–orbit coupling is left out, though it is strong in the f shell of Ce.", "In our tests on oxides of Zn, Cd or main-group metals, DD-RSH-CAM's gap was usually wider than the measured one, in nine of them by 0.7 eV on average. So this gap may be too wide, and levels may lie nearer one edge or both than is given.", "At a charge of +2, some of the holes are in a bond between the host's own O atoms. In DD-RSH-CAM the lowest such bond that we found in the perfect crystal, calculated likewise, has its own level (+2/0) 1.11 eV above the valence-band top.", "This Ce has no valence electron left to give once the defect's charge is 0, so at +2 the further holes are on the host's atoms.", "Only the nearest neighbours are listed, so longer bonds may be left out."]}, "run_times": ["HSE06 single point, with a search for lower states, in our DFT code (112 atoms): 18 s on one H100.", "HSE06 relaxation, with a search for lower states, in our DFT code (112 atoms): 21 s on one H200.", "HSE06 band edges of the host in our DFT code (28 atoms): 30 s on 16 vCPUs (AMD EPYC).", "HSE06 relaxation of the host's own cell in our DFT code (28 atoms): 87 s on 8 vCPUs (AMD EPYC).", "HSE06 band edges of the host in our DFT code (28 atoms): 61 s on 8 vCPUs (AMD EPYC).", "HSE06 relaxation, with a search for lower states, in our DFT code, 5 runs (112 atoms): 844 to 2,114 s each on 16 vCPUs (AMD EPYC, Intel Xeon).", "DD-RSH-CAM single point, with a search for lower states, in our DFT code, 2 runs (112 atoms): 419 to 3,854 s each on 16 vCPUs (AMD EPYC).", "DD-RSH-CAM relaxation, with a search for lower states, in our DFT code, 6 runs (112 atoms): 544 to 5,852 s each on 16 vCPUs (AMD EPYC, Intel Xeon).", "DD-RSH-CAM band edges of the host in our DFT code (28 atoms): 41 s on 16 vCPUs (AMD EPYC).", "DD-RSH-CAM relaxation of the host's own cell in our DFT code (28 atoms): 169 s on 8 vCPUs (Intel Xeon).", "DD-RSH-CAM band edges of the host in our DFT code (28 atoms): 123 s on 8 vCPUs (AMD EPYC).", "r²SCAN single point, with a search for lower states, in our DFT code, 3 runs (112 atoms): 42 to 63 s each on 16 vCPUs (AMD EPYC, Intel Xeon).", "r²SCAN single point of a reference in our DFT code, 2 runs (1 to 2 atoms): 3 s each on 8 vCPUs (AMD EPYC)."]}